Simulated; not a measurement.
{"formula": "Co2TiGa", "space_group": "Fm-3m", "property": "relaxed structure and ground state", "method": {"name": "B3LYP", "program": "dft", "in_general": "The crystal is relaxed with density functional theory in a plane-wave PAW code, using B3LYP, a hybrid functional that was fitted to molecules, with a fifth of exact exchange, with spin. DFT starts from a learned potential's guess (PET-MAD or PET-OMat) where that lies near the starting structure, and from the starting structure too where the guess goes far. A few collinear magnetic orders are tried wherever a moment survives, and the relaxation keeps the starting symmetry unless such an order lowers it. All this is at 0 K, for perfectly ordered crystals, without zero-point energy, spin–orbit coupling, a Hubbard U or long-range dispersion forces. Here r²SCAN relaxes each crystal first and searches its magnetic orders. B3LYP then relaxes it again on a coarser k-mesh, and its energy is corrected to the usual mesh by the change that r²SCAN shows between the two. In HSE06, where we tested it, that leaves an error of about 2 meV per atom in an insulator, and up to 20 in a metal. Where both functionals give a crystal no moments and a gap of over 0.15 eV, and r²SCAN shows that the coarser mesh displaces its structure, that is corrected in the same way.", "caveats": ["In a magnetic alloy or element, B3LYP has several states of the d orbitals, and one of lower symmetry may lie below this one. In our tests in HSE06 one did in four of eight such metals, by 0.04 to 0.21 eV per atom.", "The hcp Co that was compared keeps the crystal's symmetry. In our tests in HSE06, a state of its d orbitals with lower symmetry lay up to 0.11 eV per atom below that, though still above fcc Co."]}, "notes": ["In a magnetic alloy or element, B3LYP has several states of the d orbitals, and one of lower symmetry may lie below this one. In our tests in HSE06 one did in four of eight such metals, by 0.04 to 0.21 eV per atom.", "B3LYP began from r²SCAN's result, and ran on a coarser k-mesh. Its energy is corrected to the usual mesh by the change that r²SCAN shows between the two, which in a metal leaves it uncertain by 5 to 20 meV per atom.", "The hcp Co that was compared keeps the crystal's symmetry. In our tests in HSE06, a state of its d orbitals with lower symmetry lay up to 0.11 eV per atom below that, though still above fcc Co."], "structure": {"cell": {"a": 5.925}, "sites": [["Co", "8c", 0.25, 0.25, 0.25], ["Ti", "4a", 0, 0, 0], ["Ga", "4b", 0.5, 0.5, 0.5]], "relaxed_in": "B3LYP", "starting_structure": "a measured one from the Crystallography Open Database", "before_relaxation": {"space_group": "Fm-3m", "cell": {"a": 5.848}, "sites": [["Co", "8c", 0.25, 0.25, 0.25], ["Ti", "4a", 0, 0, 0], ["Ga", "4b", 0.5, 0.5, 0.5]]}}, "values": {"volume_Å3_per_atom": 13.0, "density_g_per_cm3": 7.52, "band_gap_eV": 0.0, "magnetic_order": "antiferromagnetic", "net_spin_moment_μB_per_formula_unit": 0.0, "largest_atomic_spin_moment_μB": 1.49}, "measured": ["Measured at an unlisted temperature: a = 5.848 Å (Ooiwa, Journal of the Physical Society of Japan 54, 1581, 1985; COD 1525031). The relaxed volume is 4.0% larger."], "notes_on_the_results": {"notes": ["Relaxed Co₂TiGa: space group Fm-3m, 4 atoms in the primitive cell, 13.00 Å³ per atom, 7.52 g/cm³", "Neighbours: Co has 4 Ga at 2.57 Å, 4 Ti at 2.57 Å and 6 Co at 2.96 Å. Ti has 8 Co at 2.57 Å and 6 Ga at 2.96 Å. Ga has 8 Co at 2.57 Å and 6 Ti at 2.96 Å.", "Formation energy: −0.491 eV per atom, from ferromagnetic fcc Co (space group Fm-3m; B3LYP puts this form 191 meV per atom lower than hcp Co), hcp Ti (space group P6_3/mmc) and α-Ga (space group Cmce).", "Magnetism: antiferromagnetic, with no net moment. Spins are opposed in 1/3 of the Co–Co pairs at 2.96 Å and in 2/3 at 4.19 Å. The spins form alternating (100) layers, 3.0 Å apart. The moments within atomic spheres, whose radii are about 0.4 of each atom's shortest bond and so grow with it, are Co ±1.49 μB. This order is the lowest that a search in r²SCAN found from nine collinear starts. In r²SCAN itself, the best order with opposed spins lies 41 meV per Co below parallel spins.", "This order strains the crystal by up to 2.4%, which is averaged out in the structure above.", "r²SCAN had relaxed the crystal to 12.29 Å³ per atom.", "Band gap (B3LYP): none, so it is a metal."]}, "run_times": {"this_calculation": ["r²SCAN single point, 2 runs (4 atoms, spin-polarised): 2 s (6×6×6 k-mesh) and 20 s (9×9×9 k-mesh, light settings) on 4 vCPUs (AMD EPYC).", "r²SCAN relaxation (4 atoms, 9×9×9 k-mesh, spin-polarised, 5 steps): 19 s on 4 vCPUs (Intel Xeon).", "r²SCAN relaxation, 2 runs (spin-polarised): 15 s (4 atoms, 16×16×16 k-mesh, 4 steps) and 16 s (8 atoms, 392 k-points, 6 steps) on 16 vCPUs (AMD EPYC).", "r²SCAN single point, 13 runs: from 3 s (4 atoms, 9×9×9 k-mesh, light settings) to 68 s (8 atoms, 864 k-points, spin-polarised) on 4 vCPUs, summing to 4.9 min.", "B3LYP single point, 6 runs (spin-polarised): from 54 s (4 atoms, 432 k-points) to 3.5 min (8 atoms, 216 k-points) on 16 vCPUs, summing to 12 min.", "B3LYP relaxation (8 atoms, 216 k-points, spin-polarised, 5 steps): 9.2 min on 16 vCPUs (AMD EPYC).", "Together these used 6.2 vCPU-hours."]}}